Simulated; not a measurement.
{"formula": "SnF4", "space_group": "Cmmm", "property": "spin–orbit splittings at the band edges", "method": {"name": "r²SCAN with spin–orbit coupling", "program": "dft", "known_error": "In our tests on 11 semiconductors with no atom heavier than tellurium, r²SCAN's split-off energies were typically 5% under the measured ones (in Carrier and Wei, arXiv:cond-mat/0403409), while its gaps are usually too narrow, and its spin splittings have had only one test against measurement (Sakano et al., arXiv:1205.3005)."}, "notes": ["The bands, and so the gap, were made self-consistent with spin–orbit coupling, with no atom moved.", "The crystal has an inversion, which with time reversal keeps every level twofold, so no band's spins are split.", "Coordinates of k are in the reciprocal axes of the conventional cell.", "The remaining notes are on the crystal's structure and ground state.", "The gap of a halide in r²SCAN+rVV10 is typically 25 to 35% too narrow, by our tests."], "values": {"r²SCAN_gap_without_the_coupling_eV": 4.31, "r²SCAN_gap_with_the_coupling_eV": 4.31, "valence_top_at": "zone-boundary point k = (0, 1, 0.5)", "conduction_bottom_at": "Γ", "valence_spin_splitting_meV": 0, "valence_spin_splitting_coefficient_α_eV_Å": 0, "conduction_spin_splitting_meV": 0, "conduction_spin_splitting_coefficient_α_eV_Å": 0}, "structure": {"cell": {"a": 5.525, "b": 6.893, "c": 3.312}, "sites": [["Sn", "2a", 0, 0, 0], ["F", "4h", 0.2223, 0, 0.5], ["F", "4i", 0, 0.2752, 0]], "relaxed_in": "r²SCAN+rVV10", "starting_structure": "a calculated one from the Open Quantum Materials Database"}, "ground_state": {"method": "r²SCAN+rVV10", "program": "dft", "energy_above_hull_meV_per_atom": 70, "magnetic_order": "none"}, "notes_on_the_results": {"notes": ["Without the coupling, neither edge is a threefold level that lies clear of the other bands, so no split-off energy is given.", "The remaining notes are on the crystal's structure and ground state.", "The crystal lies 70 meV per atom above another structure of this formula, a measured one (COD 1528582) in space group I4/mmm."]}, "run_times": {"this_property": ["r²SCAN single point, 2 runs (5 atoms): 3 s (128 k-points) and 5 s (588 k-points) on 4 vCPUs (AMD EPYC).", "r²SCAN single point with band energies, 2 runs (5 atoms, 128 k-points): 4 s (bands at 16 k-points) and 5 s (bands at 157 k-points) on 4 vCPUs (AMD EPYC).", "r²SCAN+SOC single point with band energies (5 atoms, 128 k-points, with a search for the band edges over many further k-points): 3 s on 16 vCPUs (AMD EPYC).", "Together these used 1.9 vCPU-minutes."]}}